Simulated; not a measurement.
{"formula": "KMgP3O9", "space_group": "P-6c2", "property": "point defect", "of": {"defect": "N on O's site", "site": ["O", "6k", 0.4275, 0.2839, 0.25]}, "method": {"name": "r²SCAN supercell at one k-point, searched from several starting structures in PBEsol, relaxed in VASP, given its energies by single points in our DFT code, corrected for its size, and set against HSE06's band edges", "program": "VASP 6.6.1 for the supercells' structures, with our DFT code for their energies, our DFT code for the band edges and the permittivity, and pydefect 0.10.1 for the correction", "known_error": "Twenty-four acceptors' levels were 0.26 eV from measured ones on average, and mostly too deep; formation energies were 0.5 eV off for Schottky and Frenkel pairs, nearly all in halides, and a like calculation of neutral oxygen vacancies was 0.8 eV off. All those tests but the oxygen vacancies' had VASP's energies for the supercells, and not our DFT code's. The cells weren't relaxed again in our DFT code, which would usually change the energies only slightly. A capture's relaxation and emission peak are more sensitive to that."}, "notes": ["Charges from +1 to −1 were calculated, in a supercell of 84 atoms whose images lie 9.8 Å apart. There, at one mean-value k-point, away from Γ, VASP relaxed nine defect structures with PBEsol, and then, with r²SCAN, the best at each charge that the defect held. A relaxation stops, often at its first step in the second functional, once it is predicted to gain under 4 meV more in the first or 8 meV in the second, and that gain is counted. One that runs out of steps may have up to 50 meV left. The size correction (after Kumagai and Oba) uses a static permittivity of 4.9 to 5.3 by axis. Of two sites it is on the one that is lowest at a charge of −1, by 1.84 eV in PBEsol. Its other charges were started only there, and on another site its levels may differ.", "The remaining notes are on the crystal's structure and ground state.", "A real form can lie above another if it is made at high pressure or temperature. DFT can also misrank two forms, as r²SCAN puts rutile above anatase, and hcp Co above bcc.", "The gap in r²SCAN is typically 20 to 30% too narrow, by our tests."], "caution": "Some of these results are doubtful; see the notes after them.", "structure": {"cell": {"a": 6.623, "c": 9.822}, "sites": [["K", "2a", 0, 0, 0], ["Mg", "2c", "1/3", "2/3", 0], ["P", "6k", 0.4416, 0.049, 0.25], ["O", "6k", 0.4275, 0.2839, 0.25], ["O", "12l", 0.0741, 0.4115, 0.12]], "relaxed_in": "r²SCAN", "starting_structure": "a measured one from the Crystallography Open Database"}, "values": {"host_band_gap_eV": 7.01, "stable_charges": [0, -1], "further_charges_may_be_stable": true, "transition_levels": [{"charges": "0/-1", "above_valence_band_eV": 2.5, "below_conduction_band_eV": 4.51}], "formation_energy_with_fermi_level_at_valence_band_top_eV": {"0": 2.07, "-1": 4.57}, "formation_energy_with_fermi_level_in_mid_gap_eV": 1.06, "growth_for_these_energies": {"favours_the_defect": "most", "chemical_potentials_from_elements_at_0_K_eV": {"N": -1.03, "O": -3.27}, "in_equilibrium_with": ["N₂ gas at 1000 K and 1 bar", "elemental P", "solid KPO₃ from the Materials Project", "solid KMg₆(P₃O₁₀)(P₂O₇)₂ from the Materials Project"]}, "unpaired_electrons": {"0": 1, "-1": 0}, "capture_of_a_carrier": {"charge_before": 0, "captures": "electron", "zero_phonon_line_eV": 4.51, "relaxation_energy_eV": 1.19, "mean_phonon_energy_meV": 97, "huang_rhys_factor": 12.2, "classical_barrier_to_nonradiative_capture_eV": 2.34, "emission_peak_if_radiative_eV": 3.33, "emission_width_at_300_K_eV": 0.82}}, "ground_state": {"method": "r²SCAN", "program": "our DFT code", "energy_above_hull_meV_per_atom": 6, "magnetic_order": "none"}, "notes_on_the_results": {"notes": ["Aligned by the mean electrostatic potential, HSE06's valence-band top lies 0.86 eV below r²SCAN's, and its conduction-band bottom 0.36 eV above r²SCAN's, whose gap is 5.80 eV with the supercell's settings. Unless it is said below, a deep level stays put while those edges move, so its depth changes by that edge's shift.", "The formation energies and levels are from single points in our DFT code with r²SCAN, at the same k-point, on the structures that VASP relaxed: the perfect cell's and the defect's at charges of +1, 0 and −1. The elements' energies are our DFT code's too, as the chemical potentials are. The structures, the spins, the orbitals that decide which states count and the relaxation that follows a capture are VASP's. So are r²SCAN's own gap and band edges above, and the energy by which the perfect crystal traps a carrier, which therefore compares only roughly with the energies here.", "At a charge of −1, it has 2 P at 1.57 Å, where O had 2 P at 1.60 Å. At a charge of 0, with one unpaired electron and 55% of the atoms' spin on one N, it has 2 P at 1.63 Å, where O had 2 P at 1.60 Å. At a charge of +1, it has 2 P at 1.62 Å, where O had 2 P at 1.60 Å.", "At a charge of 0 the defect can capture an electron from the conduction-band bottom, which frees 4.51 eV. The atoms then move, by 2.0 amu^½ Å in mass-weighted distance, and give 1.19 eV to phonons, so the emission peaks at 3.33 eV. Of that relaxation, 0.45 eV is the correction for the cell's size, mostly for the ions' polarisation beyond it. The motion and its forces are only those within the cell. By the forces that set off that motion, the phonons' mean energy is 97 meV, and so the Huang–Rhys factor is 12. That makes the band 0.80 eV wide at half its height in the cold, and 0.82 eV at 300 K. The two states' parabolas cross 2.3 eV up, which is the classical barrier to capture without light. Any error in HSE06's gap passes into these energies. Stiff modes rule the phonons' mean energy, so the Huang–Rhys factor is a lower bound. The electron is taken from its band's edge, though by this method it first traps itself in this crystal, by 1.30 eV, which would lower the zero-phonon line by as much. In our tests in GaN, this method's emission peaks were 0.15 to 0.9 eV too low.", "At a charge of +1, but for the move of the valence-band top to HSE06's, holes are bound hardly more deeply than in the perfect crystal, if at all, and may lie on the host. So that charge isn't counted. Whether a charge more positive than 0 is stable isn't known, since that turns on an energy that this method can't give.", "These numbers aren't settled, and are only for information. With the Fermi level at the valence-band top, the formation energy came out at 1.80 eV at a charge of +1. Counted from the valence-band top, the runs put the level (+1/0) at 0.27 eV.", "N₂ and O₂ are taken as no richer than at 1000 K and 1 bar, and all else is at 0 K. With the Fermi level less than 2.44 eV below the conduction-band bottom its energy is below zero, so it would form until it had pushed the Fermi level back.", "Only the nearest neighbours are listed, so longer bonds may be left out. HSE06 often makes so wide a gap too narrow, by a few tenths of an eV or, in the widest, by over 2 eV, so levels may lie further from one edge or both than is given, and one just inside the true gap may be missed. The edges' error also passes into the formation energies of charged states, and of those with a shallow or localised carrier.", "The remaining notes are on the crystal's structure and ground state.", "The crystal lies 6 meV per atom above another structure of this formula, one from our own calculations in space group R3."]}, "run_times": {"this_property": ["Our DFT code, r²SCAN single point (28 atoms, 48 k-points): 18 s on 4 vCPUs (AMD EPYC).", "Our DFT code, HSE06 single point with band energies (28 atoms, 18 k-points, bands at 1 k-point): 48 s on 16 vCPUs (AMD EPYC).", "Our DFT code, r²SCAN single point with band energies (28 atoms, 75 k-points, bands at 4 k-points): 18 s on 4 vCPUs (AMD EPYC).", "Our DFT code, r²SCAN DFPT Γ-point phonons, permittivity and Born charges with their ground state (28 atoms, 48 k-points, further k-points of its own for the field's response): 70 s on 16 vCPUs (AMD EPYC).", "pydefect, finite-size charge corrections, 11 runs: 2 to 3 s each on 4 vCPUs (AMD EPYC), summing to 27 s.", "Our DFT code, r²SCAN single point, 4 runs (84 atoms, 1 k-point): from 15 s to 41 s (spin-polarised) on 4 vCPUs (Intel Xeon), summing to 2.0 min.", "Its runs, timed or not, include those on the perfect crystal, and any on an element, but not those behind its hull of competing phases."]}}